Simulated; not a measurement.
{"formula": "SrNb2O4", "space_group": "Pbcm", "property": "point defect", "of": {"defect": "Cl on O's site", "site": ["O", "4d", 0.4876, 0.6461, 0.25]}, "method": {"name": "HSE06 supercell at one k-point, with the atoms held where r²SCAN left them after a search in PBEsol, and corrected for its size", "program": "VASP 6.6.1, with our DFT code for the band gap and the permittivities, and pydefect 0.10.1 for the correction", "known_error": "Twenty donors' levels were 0.13 eV from measured ones on average, but the eight deeper than 0.1 eV were 0.3 off and the worst 1.2; it binds localised holes less deeply than our study in r²SCAN, by up to 2 eV in the widest gaps."}, "notes": ["VASP then ran HSE06 on six of the defect's structures and on the perfect cell, with the atoms held. Those are the states that were stable in r²SCAN or might become so, and the hybrid hasn't tested any other charge. The valence-band top is the perfect cell's highest level, moved by r²SCAN's step from its k-point to the true top, and the gap of 1.9 eV is HSE06's by our DFT code.", "The study in r²SCAN has these doubts. A charge more negative than −1 would be unusual for this defect, and isn't counted. Its last electrons may be trapped on the host's atoms beside it. Whether a charge more negative than −1 is stable isn't known, since that turns on an energy that this method can't give. The hybrid ran only on its structures, so a level beside a charge of −2 isn't settled here either.", "Only the nearest neighbours are listed, so longer bonds may be left out.", "The remaining notes are on the crystal's structure and ground state.", "The gap in r²SCAN is typically 20 to 30% too narrow, by our tests."], "caution": "Some of these results are doubtful; see the notes after them.", "values": {"host_band_gap_eV": 1.89, "stable_charges": [1, 0, -1], "further_charges_may_be_stable": true, "transition_levels": [{"charges": "+1/0", "above_valence_band_eV": 0.77, "below_conduction_band_eV": 1.13}, {"charges": "0/-1", "above_valence_band_eV": 0.9, "below_conduction_band_eV": 0.99}]}, "structure": {"cell": {"a": 5.092, "b": 12.537, "c": 5.879}, "sites": [["Sr", "4d", 0.1987, 0.0036, 0.25], ["Nb", "4c", 0.3454, 0.25, 0], ["Nb", "4d", 0.1572, 0.7472, 0.25], ["O", "4d", 0.4876, 0.6461, 0.25], ["O", "4d", 0.4886, 0.8507, 0.25], ["O", "8e", 0.0093, 0.1445, 0.5044]], "relaxed_in": "r²SCAN", "starting_structure": "a calculated one from the Materials Project"}, "ground_state": {"method": "r²SCAN", "program": "our DFT code", "energy_above_hull_meV_per_atom": 0, "magnetic_order": "none"}, "notes_on_the_results": {"notes": ["Charges from +1 to −3 were calculated, in a supercell of 112 atoms whose images lie 11.8 Å apart. There, at one mean-value k-point, away from Γ, VASP relaxed 19 defect structures with PBEsol, and then, with r²SCAN, the best at each charge that the defect held. A relaxation stops, often at its first step in the second functional, once it is predicted to gain under 4 meV more in the first or 8 meV in the second, and that gain is counted. One that runs out of steps may have up to 50 meV left. The size correction (after Kumagai and Oba) uses a static permittivity of 8.0 to 14.1 by axis. Of three sites it is on the one that is lowest at a charge of +1, by 0.05 and 0.45 eV in PBEsol. Its other charges were started only there, and on another site its levels may differ.", "As the Fermi level rises through the gap, the defect's charge goes from +1 to 0, then −1. (+1/0) lies 0.77 eV above the valence-band top and 1.13 eV below the conduction-band bottom. (0/−1) lies 0.90 eV above the valence-band top and 0.99 eV below the conduction-band bottom.", "Counting from the valence-band top, the study from r²SCAN's energies, in the same gap, has (+1/0) unsettled at 0.52 eV; (0/−1) at 0.88 eV; (−1/−2) at 1.83 eV. That study's energy at a charge of 0 isn't plain r²SCAN's, whose self-interaction tends to spread a carrier. The trapped hole's energy is taken from its orbital, as calculated in the same structure without that carrier. Not all of that study's levels are settled.", "At a charge of +1, it has 3 Nb at 2.46 to 2.64 Å, 1 Sr at 2.66 Å and 2 O at 2.88 Å, where O had 3 Nb at 2.11 to 2.14 Å, 1 Sr at 2.40 Å and 3 O at 2.57 to 2.94 Å (of which 1 O is now 3.14 Å away), and lies 0.6 Å off the site. At a charge of 0, with one unpaired electron and 61% of the atoms' spin on two Nb, it has 1 Nb at 2.59 Å, 4 Sr at 2.67 to 3.09 Å and 3 O at 2.75 Å, where O had 3 Nb at 2.11 to 2.14 Å, 1 Sr at 2.40 Å and 3 O at 2.57 to 2.94 Å (of which 2 Nb are now 3.24 Å away and 1 O is now 3.75 Å away), and lies 1.3 Å off the site. At a charge of −1, it has 4 Sr at 2.66 to 3.00 Å, 5 O at 2.66 to 3.18 Å and 1 Nb at 2.68 Å, where O had 3 Nb at 2.11 to 2.14 Å, 1 Sr at 2.40 Å and 1 O at 2.57 Å (of which 2 Nb are now 3.48 Å away and 1 O is now 4.02 Å away), and lies 1.6 Å off the site.", "With self-interaction taken out, the study in r²SCAN traps a hole 0.88 eV from the valence-band top, at a charge of 0. Methods can differ by half an eV or more on such a carrier, even on one structure.", "The charge 0 is stable by only 0.07 eV, which is within this method's error, so it may not be stable at all."]}, "run_times": {"this_property": ["Our DFT code, r²SCAN single point (28 atoms, 24 k-points): 16 s on 4 vCPUs (Intel Xeon 6975P-C).", "Our DFT code, HSE06 single point with band energies (28 atoms, 64 k-points, bands at 3 k-points): 2.8 min on 32 vCPUs (AMD EPYC).", "Our DFT code, r²SCAN single point with band energies (28 atoms, 64 k-points, bands at 4 k-points): 27 s on 4 vCPUs (AMD EPYC).", "Our DFT code, r²SCAN DFPT Γ-point phonons, permittivity and Born charges with their ground state (28 atoms, 48 k-points, further k-points of its own for the field's response): 2.4 min on 16 vCPUs (AMD EPYC).", "pydefect, finite-size charge corrections, 48 runs: 2 to 4 s each on 4 vCPUs, summing to 2.2 min.", "Its runs, timed or not, include those on the perfect crystal, and the semilocal search for the defect's structures."]}}